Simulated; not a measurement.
{"formula": "Ba2Ir3InSn4", "space_group": "P-4m2", "property": "electric field gradients and quadrupole couplings", "method": {"name": "r²SCAN", "program": "dft", "known_error": "These runs use's own PAW data, which differ from the ground state's."}, "notes": ["The gradients are for atoms at rest. Vzz is the tensor's principal value of largest size. A coupling is the size of eQVzz/h, for the isotope's tabulated quadrupole moment Q (Stone, IAEA, INDC(NDS)-0833, 2021). A site's number counts its element's sites in the structure's order.", "Spin–orbit coupling is left out, which can move the gradients at and beside Ir, In and Sn. In our tests it moved some heavy elements' by next to nothing, and Bi's in Bi₂Se₃ by over half."], "caution": "Some of these results are doubtful; see the notes after them.", "structure": {"cell": {"a": 4.689, "c": 11.197}, "sites": [["Ba", "2g", 0, 0.5, 0.2546], ["Ir", "1a", 0, 0, 0], ["Ir", "2g", 0, 0.5, 0.6188], ["In", "1b", 0.5, 0.5, 0], ["Sn", "1c", 0.5, 0.5, 0.5], ["Sn", "1d", 0, 0, 0.5], ["Sn", "2g", 0, 0.5, 0.8569]], "relaxed_in": "r²SCAN", "starting_structure": "a calculated one from the Alexandria database"}, "values": {"sites": {"Ba": {"Vzz_1e21_V_per_m2": 4.8, "asymmetry": 0.8, "isotope": "137Ba", "quadrupole_coupling_size_MHz": 27.4, "highest_NQR_line_MHz": 15.1}, "Ir1": {"Vzz_1e21_V_per_m2": 0.94, "asymmetry": 0.0, "Vzz_axis": "along c", "isotope": "191Ir", "quadrupole_coupling_size_MHz": 18.6, "highest_NQR_line_MHz": 9.32}, "Ir2": {"Vzz_1e21_V_per_m2": -6.03, "asymmetry": 0.82, "Vzz_axis": "along c (towards a neighbouring Sn)", "isotope": "191Ir", "quadrupole_coupling_size_MHz": 119, "highest_NQR_line_MHz": 65.8}, "In": {"Vzz_1e21_V_per_m2": -6.76, "asymmetry": 0.0, "isotope": "115In", "quadrupole_coupling_size_MHz": 126, "highest_NQR_line_MHz": 21.0}, "Sn1": {"Vzz_1e21_V_per_m2": -6.12, "asymmetry": 0.0}, "Sn2": {"Vzz_1e21_V_per_m2": -5.67, "asymmetry": 0.0}, "Sn3": {"Vzz_1e21_V_per_m2": -4.54, "asymmetry": 0.87}}}, "ground_state": {"method": "r²SCAN", "program": "dft", "energy_above_hull_meV_per_atom": 103, "magnetic_order": "none"}, "notes_on_the_results": {"notes": ["At Ir1, a coarser mesh of k-points changes the gradient by 21%.", "By Löwdin's projections in the DFT code, Ir1's d orbitals hold 8.26 electrons, and dxy + dx²−y² − (dxz + dyz)/2 − dz² is +0.04, with z along the axis of Vzz; Ir2's d orbitals hold 8.26 electrons, and dxy + dx²−y² − (dxz + dyz)/2 − dz² is −0.03, with z along the axis of Vzz. These counts move charge from anions to cations, so they compare only between sites with like neighbours, and to about 0.03 electron. A positive imbalance makes Vzz more positive, but uneven p orbitals, which aren't counted, often outweigh it.", "The gradient at Ir1 and Ir2 is less sure than the known error says.", "At Ba, In, Sn1, Sn2 and Sn3, a coarser mesh of k-points may change the gradient by up to a quarter, or by 0.04 × 10²¹ V/m² where it is small.", "Where the asymmetry is near 1, Vzz's sign and axis say little."]}, "run_times": {"this_property": ["r²SCAN single point with electric field gradients (10 atoms, 1,620 k-points): 2.5 min on 4 vCPUs (Intel Xeon).", "r²SCAN single point with electric field gradients on a coarser k-mesh as a check (10 atoms, 768 k-points): 36 s on 4 vCPUs (Intel Xeon).", "r²SCAN single point (10 atoms, 384 k-points): 73 s on 4 vCPUs (Intel Xeon).", "Together these used 17 vCPU-minutes."]}}